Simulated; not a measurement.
{"formula": "Hf10CrSb5", "space_group": "I422", "property": "magnetic ground state among collinear orders", "method": {"name": "r²SCAN", "program": "dft", "known_error": "On metals of V to Ni other than oxides and halides in our tests, it told rightly whether a magnet has a net moment or is an antiferromagnet in 82 of 96, made strong magnets' net moments 14% too large on average, and gave moments to 13 of 22 that have no magnetic order. Its competing phases and elements may have used any of our builds. Put on one zero, their energies agreed within 0.13 meV per atom in nine of ten, but about one magnetic run in fifty ended in another state."}, "notes": ["The moments are spins alone, and a site's is that within a sphere whose radius is about 0.4 of its atom's shortest bond.", "A label such as Hf2 counts that element's sites, in the structure's order.", "The values with spin–orbit coupling rest on a further run, with no atom moved and the spins started along c. All the others leave it out.", "r²SCAN puts the magnetic metals Cr, Fe and Co too low in energy beside many of their compounds, so one that has been made can seem unstable, most of all where that element is among its competing phases.", "Plain r²SCAN's moments in the antiferromagnetic metals that we tested were about right where the measured ones are large, but 1 to 2 μB too high where those are about 2 μB or less. Plain r²SCAN also gives moments, small or large, to many metals that have no magnetic order."], "caution": "Some of these results are doubtful; see the notes after them.", "values": {"magnetic_order": "antiferromagnetic", "kind_of_order_is_decided_in_this_method": true, "net_moment_μB_per_formula_unit": 0.0, "site_moments_μB": {"Hf2": [0.08, -0.08], "Cr": [2.82, -2.82]}, "with_spin_orbit": {"sizes_of_spin_moments_μB": {"Cr": 2.82}}, "without_it_on_the_same_k_points": {"sizes_of_spin_moments_μB": {"Cr": 2.81}}, "list_of_orders": [{"order": "the ground state's order (spins opposed in none of the Cr–Cr pairs at 5.57 Å and all at 8.26 Å)", "energy_meV_per_magnetic_atom": -81}, {"order": "spins opposed in none of the Cr–Cr pairs at 5.57 Å and half at 8.26 Å", "energy_meV_per_magnetic_atom": -22}, {"order": "spins opposed in all of the Cr–Cr pairs at 5.57 Å and half at 8.26 Å", "energy_meV_per_magnetic_atom": -12.7}, {"order": "parallel spins", "energy_meV_per_magnetic_atom": 0}]}, "structure": {"cell": {"a": 11.003, "c": 5.571}, "sites": [["Hf", "4c", 0, 0.5, 0], ["Hf", "16k", 0.0761, 0.2179, 0.2396], ["Cr", "2a", 0, 0, 0], ["Sb", "2b", 0, 0, 0.5], ["Sb", "8j", 0.1638, 0.6638, 0.25]], "relaxed_in": "r²SCAN", "starting_structure": "a calculated one, made by putting other elements into a structure from the Materials Project or the Crystallography Open Database and relaxing it with the learned potential PET-OMat"}, "ground_state": {"method": "r²SCAN", "program": "dft", "energy_above_hull_meV_per_atom": 5}, "notes_on_the_results": {"notes": ["By their coarse meshes of k-points, the list's energies can be several meV off.", "Spins are parallel out to 5.57 Å, and opposed in all of the Cr–Cr pairs at 8.26 Å and in none at 11.00 Å. The spins form alternating (100) layers, 5.5 Å apart.", "This is the lowest state found from five collinear starts. The list's distances and energies, per Cr, are from rougher runs with fewer k-points, on the structure relaxed from parallel spins. With the two compared states relaxed and with the full k-points, this state lies 75 meV per Cr below parallel spins. The list leaves out the state without moments, which lies at +247."]}}